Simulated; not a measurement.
{"formula": "LiFe(AsO4)(CO3)", "space_group": "P1", "property": "electric field gradients and quadrupole couplings", "method": {"name": "r²SCAN+U (U = 2.5 eV on Fe)", "program": "dft", "known_error": "In our tests on 74 crystals, none a known magnet or with a U, 83 quadrupole couplings lay typically 10% from the measured ones, but small ones can be far off, and in four salts with nearly degenerate d orbitals Fe's Mössbauer splittings were mostly 1.6 to 3 times too large."}, "notes": ["The gradients are for atoms at rest. Vzz is the tensor's principal value of largest size. A coupling is the size of eQVzz/h, for the isotope's tabulated quadrupole moment Q (Stone, IAEA, INDC(NDS)-0833, 2021). A site's number counts its element's sites in the structure's order.", "The gradients are those of the magnetic state, whose order, uneven filling of the orbitals or slight distortion can give a site a gradient or an asymmetry that the structure's symmetry forbids. Where it makes a site's atoms differ, the largest is given. An NQR line leaves out the hyperfine field of that order, which would split it.", "The remaining notes are on the crystal's structure and ground state.", "In our tests on oxides, the gap in r²SCAN with a U missed measured ones by 0.5 eV on average, and was about as often too wide as too narrow.", "r²SCAN+U can choose the wrong magnetic order, or give one to a crystal that really has none."], "caution": "Some of these results are doubtful; see the notes after them.", "structure": {"cell": {"a": 5.114, "b": 6.465, "c": 8.585, "alpha": 95.74, "beta": 94.38, "gamma": 94.13}, "sites": [["Li", "1a", 0, 0, 0], ["Li", "1a", 0.3749, 0.5686, 0.4681], ["Fe", "1a", 0.4495, 0.7658, 0.8719], ["Fe", "1a", 0.8224, 0.2491, 0.5522], ["C", "1a", 0.3972, 0.7657, 0.1583], ["C", "1a", 0.9303, 0.265, 0.283], ["As", "1a", 0.3492, 0.2568, 0.7874], ["As", "1a", 0.9137, 0.7704, 0.6377], ["O", "1a", 0.0295, 0.304, 0.7414], ["O", "1a", 0.0989, 0.3295, 0.4018], ["O", "1a", 0.1972, 0.7458, 0.0552], ["O", "1a", 0.231, 0.7086, 0.6739], ["O", "1a", 0.3352, 0.0592, 0.9012], ["O", "1a", 0.3782, 0.7428, 0.2984], ["O", "1a", 0.4889, 0.1804, 0.6213], ["O", "1a", 0.5039, 0.4732, 0.8843], ["O", "1a", 0.6169, 0.8086, 0.1012], ["O", "1a", 0.6976, 0.2196, 0.3267], ["O", "1a", 0.7301, 0.5562, 0.5552], ["O", "1a", 0.7914, 0.852, 0.8114], ["O", "1a", 0.9125, 0.957, 0.5177], ["O", "1a", 0.9828, 0.2435, 0.1451]], "relaxed_in": "r²SCAN+U (U = 2.5 eV on Fe)", "starting_structure": "a calculated one from the Alexandria database"}, "values": {"sites": {"Li1": {"Vzz_1e21_V_per_m2": -0.119, "asymmetry": 0.76, "isotope": "7Li", "quadrupole_coupling_size_MHz": 0.115, "highest_NQR_line_MHz": 0.063}, "Li2": {"Vzz_1e21_V_per_m2": -0.12, "asymmetry": 0.85, "isotope": "7Li", "quadrupole_coupling_size_MHz": 0.116, "highest_NQR_line_MHz": 0.064}, "Fe1": {"Vzz_1e21_V_per_m2": -5.14, "asymmetry": 0.39}, "Fe2": {"Vzz_1e21_V_per_m2": -1.4, "asymmetry": 0.89}, "C1": {"Vzz_1e21_V_per_m2": 2.78, "asymmetry": 0.27}, "C2": {"Vzz_1e21_V_per_m2": 2.78, "asymmetry": 0.42}, "As1": {"Vzz_1e21_V_per_m2": -4.77, "asymmetry": 0.6, "Vzz_axis": "at 26° to its shortest bond (to O)", "isotope": "75As", "quadrupole_coupling_size_MHz": 35.9, "highest_NQR_line_MHz": 19.0}, "As2": {"Vzz_1e21_V_per_m2": -6.04, "asymmetry": 0.56, "Vzz_axis": "at 25° to its shortest bond (to O)", "isotope": "75As", "quadrupole_coupling_size_MHz": 45.4, "highest_NQR_line_MHz": 23.9}, "O1": {"Vzz_1e21_V_per_m2": 12.6, "asymmetry": 0.55, "isotope": "17O", "quadrupole_coupling_size_MHz": 7.8, "highest_NQR_line_MHz": 2.22}, "O2": {"Vzz_1e21_V_per_m2": -8.93, "asymmetry": 0.94, "isotope": "17O", "quadrupole_coupling_size_MHz": 5.53, "highest_NQR_line_MHz": 1.48}, "O3": {"Vzz_1e21_V_per_m2": -9.07, "asymmetry": 0.78, "isotope": "17O", "quadrupole_coupling_size_MHz": 5.62, "highest_NQR_line_MHz": 1.54}, "O4": {"Vzz_1e21_V_per_m2": 12.7, "asymmetry": 0.64, "isotope": "17O", "quadrupole_coupling_size_MHz": 7.86, "highest_NQR_line_MHz": 2.21}, "O5": {"Vzz_1e21_V_per_m2": 13.2, "asymmetry": 0.21, "isotope": "17O", "quadrupole_coupling_size_MHz": 8.18, "highest_NQR_line_MHz": 2.43}, "O6": {"Vzz_1e21_V_per_m2": 7.11, "asymmetry": 0.46, "isotope": "17O", "quadrupole_coupling_size_MHz": 4.4, "highest_NQR_line_MHz": 1.27}, "O7": {"Vzz_1e21_V_per_m2": 13.0, "asymmetry": 0.37, "isotope": "17O", "quadrupole_coupling_size_MHz": 8.05, "highest_NQR_line_MHz": 2.35}, "O8": {"Vzz_1e21_V_per_m2": 13.4, "asymmetry": 0.23, "isotope": "17O", "quadrupole_coupling_size_MHz": 8.32, "highest_NQR_line_MHz": 2.47}, "O9": {"Vzz_1e21_V_per_m2": -9.98, "asymmetry": 0.66, "isotope": "17O", "quadrupole_coupling_size_MHz": 6.18, "highest_NQR_line_MHz": 1.73}, "O10": {"Vzz_1e21_V_per_m2": -10.1, "asymmetry": 0.71, "isotope": "17O", "quadrupole_coupling_size_MHz": 6.25, "highest_NQR_line_MHz": 1.73}, "O11": {"Vzz_1e21_V_per_m2": 13.4, "asymmetry": 0.34, "isotope": "17O", "quadrupole_coupling_size_MHz": 8.31, "highest_NQR_line_MHz": 2.44}, "O12": {"Vzz_1e21_V_per_m2": 12.4, "asymmetry": 0.52, "isotope": "17O", "quadrupole_coupling_size_MHz": 7.68, "highest_NQR_line_MHz": 2.2}, "O13": {"Vzz_1e21_V_per_m2": 13.7, "asymmetry": 0.32, "isotope": "17O", "quadrupole_coupling_size_MHz": 8.48, "highest_NQR_line_MHz": 2.5}, "O14": {"Vzz_1e21_V_per_m2": 7.92, "asymmetry": 0.41, "isotope": "17O", "quadrupole_coupling_size_MHz": 4.9, "highest_NQR_line_MHz": 1.43}}}, "ground_state": {"method": "r²SCAN+U", "program": "dft", "energy_above_hull_meV_per_atom": 106, "magnetic_order": "antiferromagnetic"}, "notes_on_the_results": {"notes": ["By Löwdin's projections, As1's p orbital along the axis of Vzz holds 0.67 electrons, and the two across it 0.65 each on average; As2's p orbital along the axis of Vzz holds 0.66 electrons, and the two across it 0.66 each on average. These counts move charge from anions to cations, so they compare only between sites with like neighbours, and to about 0.03 electron. In our tests an imbalance of under 0.2 electron followed the gradient poorly.", "Where the asymmetry is near 1, Vzz's sign and axis say little.", "The remaining notes are on the crystal's structure and ground state.", "The crystal's relaxation began in space group P2_1 with 22 atoms in the primitive cell, and didn't keep that symmetry.", "The electrons with a U may settle in several states, and this is the lowest that a search found in this cell."]}, "run_times": {"this_property": ["r²SCAN+U single point with electric field gradients (44 atoms, 72 k-points, spin-polarised): 5.3 min on 16 vCPUs (Intel Xeon).", "r²SCAN+U single point (44 atoms, 72 k-points, spin-polarised): 5.9 min on 16 vCPUs (Intel Xeon).", "Together these used 3.0 vCPU-hours."]}}